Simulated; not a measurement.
{"formula": "Pd2TiSn", "space_group": "Fm-3m", "property": "relaxed structure and ground state", "method": {"name": "revPBE+D3", "program": "dft", "in_general": "The crystal is relaxed with density functional theory in a plane-wave PAW code, using revPBE+D3, with spin. That is revPBE, a GGA functional, with the D3(BJ) correction for dispersion forces. DFT starts from a learned potential's guess (PET-MAD or PET-OMat) where that lies near the starting structure, and from the starting structure too where the guess goes far. A few collinear magnetic orders are tried wherever a moment survives, and the relaxation keeps the starting symmetry unless such an order lowers it. All this is at 0 K, for perfectly ordered crystals, without zero-point energy, spin–orbit coupling or a Hubbard U."}, "structure": {"cell": {"a": 6.343}, "sites": [["Pd", "8c", 0.25, 0.25, 0.25], ["Ti", "4a", 0, 0, 0], ["Sn", "4b", 0.5, 0.5, 0.5]], "relaxed_in": "revPBE+D3", "starting_structure": "a calculated one from the Materials Cloud three-dimensional crystals database, as copied in the data set Massive Atomic Diversity", "before_relaxation": {"space_group": "Fm-3m", "cell": {"a": 6.374}, "sites": [["Pd", "8c", 0.25, 0.25, 0.25], ["Ti", "4a", 0, 0, 0], ["Sn", "4b", 0.5, 0.5, 0.5]]}}, "values": {"volume_Å3_per_atom": 15.95, "density_g_per_cm3": 9.87, "formation_energy_eV_per_atom": -0.65, "band_gap_eV": 0.0, "magnetic_order": "none"}, "notes_on_the_results": {"notes": ["Relaxed Pd₂TiSn: space group Fm-3m, 4 atoms in the primitive cell, 15.95 Å³ per atom, 9.87 g/cm³", "Neighbours: Pd has 4 Ti at 2.75 Å, 4 Sn at 2.75 Å and 6 Pd at 3.17 Å. Ti has 8 Pd at 2.75 Å and 6 Sn at 3.17 Å. Sn has 8 Pd at 2.75 Å and 6 Ti at 3.17 Å.", "Formation energy: −0.650 eV per atom, from fcc Pd (space group Fm-3m), ω-Ti (space group P6/mmm; revPBE+D3 puts this form 19 meV per atom lower than hcp Ti) and white Sn (space group I4_1/amd; revPBE+D3 puts this form 96 meV per atom lower than grey Sn).", "Magnetism: no moments. No lower state came from starting with parallel or opposed spins.", "Band gap (revPBE+D3): none, so it is a metal. The density of states at the Fermi level, averaged over about 0.1 eV, is 0.59 per eV per atom."]}, "run_times": {"this_calculation": ["revPBE+D3 single point, 7 runs: from 3 s (4 atoms, 5×5×5 k-mesh, spin-polarised) to 15 s (8 atoms, 256 k-points, spin-polarised, light settings) on 4 vCPUs, summing to 57 s.", "revPBE+D3 relaxation, 2 runs (4 atoms, 4 steps): 3 s (8×8×8 k-mesh) and 16 s (15×15×15 k-mesh) on 4 vCPUs.", "revPBE+D3 single point with band energies (4 atoms, 9×9×9 k-mesh, bands at 132 k-points): 12 s on 4 vCPUs (Intel Xeon).", "s-dftd3, D3 dispersion energies at several volumes (4 atoms): 2 s on 4 vCPUs (AMD EPYC).", "Together these used 6.0 vCPU-minutes."]}}